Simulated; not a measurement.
{"formula": "Hf3GeC2", "space_group": "P6_3/mmc", "property": "orbital make-up of the electronic states", "method": {"name": "r²SCAN, with Löwdin's projections of the states", "program": "our DFT code", "known_error": "In our tests on 61 crystals, our DFT code and VASP agreed within 0.05 eV on a centre and 1 point on a share nine times in ten, but another choice of orbitals often changes a share by 10 to 60% of itself, and typically moves a centre by 0.1 eV, or by 0.3 for an early metal's d and 0.7 for a metal's p."}, "notes": ["Our DFT code projects the states on free atoms' orbitals, made orthogonal by Löwdin's method, and our own script averages over energy, so counts and shares are approximate.", "A shell's centre is the mean energy of the middle 80% of its filled states, over all its element's atoms, and its marks are the means around their 10% and 90% points. Its count includes its share of the bonds, so a formally empty shell has one too.", "Energies are from the Fermi level, and states are counted down to −17 eV. A shell may have gaps between its marks, so its centre is a mean and needn't be a level. Weight in a distant band can pull a mark far out, and the centre too.", "Densities of states are of both spins, and are converged to about 5%, except beside narrow peaks and in dips. Those at the Fermi level are averaged over about 0.1 eV, so beside a steep edge they take in its tail.", "The rest of the states lies in shells that aren't named, such as most elements' outer s, or in no orbital, as between the atoms. Most metals' empty p shells aren't projected on, so their neighbours' counts and shares take in part of that weight.", "These states are calculated without spin–orbit coupling, which would split Hf 5d."], "values": {"filled_shells": {"Hf 5d": {"electrons_per_atom": 2.9, "centre_eV": null, "lower_mark_eV": null, "upper_mark_eV": -1.1}, "Ge 4s": {"electrons_per_atom": 1.4, "centre_eV": -8.9, "lower_mark_eV": -10.6, "upper_mark_eV": -5.1}, "Ge 4p": {"electrons_per_atom": 2.8, "centre_eV": -3.07, "lower_mark_eV": -6.4, "upper_mark_eV": -1.4}, "C 2p": {"electrons_per_atom": 3.3, "centre_eV": -3.64, "lower_mark_eV": -5.5, "upper_mark_eV": -2.4}}, "states_at_the_fermi_level_per_eV_per_atom": 0.25, "mean_states_per_eV_per_atom_in_ranges_from_the_fermi_level": {"−1.5 to 0 eV": 0.18, "−0.3 to 0 eV": 0.23, "0 to 0.3 eV": 0.29, "0 to 1.5 eV": 0.35}, "shares_at_the_fermi_level_percent": {"Hf 5d": 72, "Ge 4p": 15, "C 2p": 8, "Ge 4s": 1, "the rest": 4}, "states_at_the_fermi_level_per_eV_per_atom_of_its_element": {"Hf 5d": 0.36, "Ge 4s": 0.017, "Ge 4p": 0.22, "C 2p": 0.063}}, "structure": {"cell": {"a": 3.307, "c": 18.679}, "sites": [["Hf", "2a", 0, 0, 0], ["Hf", "4f", "1/3", "2/3", 0.1366], ["Ge", "2b", 0, 0, 0.25], ["C", "4f", "1/3", "2/3", 0.5736]], "relaxed_in": "r²SCAN", "starting_structure": "a calculated one, made by putting other elements into a structure from the Materials Project or the Crystallography Open Database and relaxing it with the learned potential PET-OMat"}, "ground_state": {"method": "r²SCAN", "program": "our DFT code", "energy_above_hull_meV_per_atom": 0, "magnetic_order": "none"}, "notes_on_the_results": {"notes": ["Part of Hf 5d lies far down, among the s bands, which pull its lower mark down to −9.8 eV, and can pull its centre too, which comes out at −3.78 eV, so neither is given as a value.", "Within 1.5 eV of the Fermi level the density of states, per eV and atom and averaged over about 0.1 eV, is highest (0.49) at the upper end of that range. Within 1.5 eV of the Fermi level it is lowest (0.14) at −0.75 eV."]}, "run_times": {"this_property": ["Our DFT code, r²SCAN single point with density of states (12 atoms, 432 k-points, 2,116-point k-mesh for the density of states): 22 s on 16 vCPUs (AMD EPYC)."]}}